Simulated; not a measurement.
{"what": "The passage of one Mo atom through monolayer 1H-WS₂ with a vacancy of one W and all its six S neighbours.", "series": ["Metals through monolayer 1H-WS₂ with a vacancy of one W and all its six S neighbours (the metal changes)", "Mo through openings in monolayer 1H-WS₂ (the opening changes)"], "method": "Plane-wave PAW DFT in our DFT code, with a smooth cutoff about 450 eV, Gaussian smearing of 0.01 eV, a dipole correction and a search for lower electronic states at each minimum and top. Structures, and every value that names no other method, are from r²SCAN+rVV10 on Γ alone, at its own lattice constant. The values of HSE06+rVV10, rev-vdW-DF2, RPBE are single points at those structures, and not their own minima or saddles. HSE06's rVV10 has our DFT code's own fitted damping. RPBE has no dispersion. Each value under energies includes the change that r²SCAN+rVV10 gave on a Γ-centred 3×3 k-mesh. The periodic cell is neutral, with one guest, and the sheet free-standing, with no substrate, metal film or field. Energies are static, with no zero-point or thermal terms, and with collinear spin and no spin–orbit coupling.", "search": "The learned potential PET-MAD-S 1.6 proposed the structures: it dropped the atom on up to ten spots of each face (or of one, where they're alike) and put it at 16 random places in the sheet, all within 3.8 Å of the defect's middle, and relaxed 1 way through, of which 1 had its minima relaxed in DFT. The minima and tops given here were then relaxed in r²SCAN+rVV10, with every atom free and the cell fixed, the tops by a climbing elastic band. The atom was also dropped into the widest channel in r²SCAN+rVV10 itself. The path is the lowest over all those hops, which may be joined through copies by symmetry. Hops that looked far lower than the highest weren't climbed. No path was tried on which the atom stays behind in place of one of the sheet's, so a lower route may exist. The landings and the path were chosen on the coarser k-mesh. In choosing the deepest minimum, one more within 0.15 eV of the lowest was also compared on the finer one.", "lab_check": "The barriers are unchecked, as we found no measured one for a metal's passage through a known opening. Against related measurements, mostly on supported sheets or bulk crystals, r²SCAN+rVV10 missed two of our marks. Taking a top under the free atom's energy plus 0.3 eV as passable, it gave 4 of 5 reported outcomes (3 of them inferred with DFT's help), but not the only one that was blocked, Au at bilayer silica. For K on graphene it gave a binding 46% (0.46 eV) stronger, and a height just over 7% lower, than those on graphite, against marks of 25% and 7%. It met our marks on 6 bond lengths in graphene's holes (1.2% off on average; 4 are EXAFS fits of N-doped carbon powders) and on adatoms' sites and magnetism (5 of 6 right, but not Co's site).", "known_errors": "The search can miss a lower path or minimum. A second one, with other random starts and twice the effort, moved 5 of 58 random cases' barriers by over 0.1 eV: one down by 0.4 eV (53%), and four up by 8 to 14%. Another learned potential led DFT to a barrier over 0.1 eV lower in 2 of 27 (by 4 to 5%), and to such a deeper minimum in 1 of 28 (by 7% of its binding). Cells about twice as large moved 10 barriers by 0.05 eV on average (1.5% of their mean, but 45% of the smallest), and their binding energies by up to 7%, though the cases that depend most on the k-mesh weren't among them. In 4 cases VASP, on the same structures, differed by up to 0.02 eV in the barrier (at most 8%) and up to 0.13 eV in the binding energy (29% of that one).", "definitions": "A minimum counts if the guest has pulled none of the sheet's atoms from its place and lies within 4.6 Å of the defect's axis, or else only where no other was found. A landing is the lowest such one that an atom dropped from that side relaxed into, which can lie within the sheet, or at which the proposed paths stopped at over 2.1 Å from the middle on that side, if the way from there has the same top. A barrier is the path's top over that landing, so it leaves out the energy to get away again afterwards. The binding energy is the free atom's and the empty sheet's, less that of the deepest minimum that counts, which needn't lie on the path. A height is over the sheet's middle plane, as that lies about the atom. The solid metal is bcc Mo.", "empty_sheet": {"cell": "W26S48", "unstrained_lattice_constant_A": 3.17, "faces_are_alike": true, "widest_straight_channel_radius_to_the_nuclei_A": 3.11, "cell_moment_muB": {"r²SCAN+rVV10": 4.0, "HSE06+rVV10": 4.0, "rev-vdW-DF2": 2.0, "RPBE": 4.0}, "highest_filled_and_lowest_empty_level_from_the_upper_vacuum_eV": {"r²SCAN+rVV10": [-5.6, -5.21], "HSE06+rVV10": [-5.9, -5.0]}, "about": "This is the lowest form that was found from starts near the plain cut. One whose atoms have hopped to other sites could be lower.", "largest_move_as_the_opening_relaxed_A": 0.34}, "free_atom_moment_muB": {"r²SCAN+rVV10": 6.0, "HSE06+rVV10": 6.0, "rev-vdW-DF2": 6.0, "RPBE": 6.0}, "outcome": "In r²SCAN+rVV10 the cell's moment is 2 μB at the upper landing and 0 at the top, so the barrier assumes that the spin changes freely on the way. In r²SCAN+rVV10 the opening holds the atom 6.0 eV more tightly than the perfect sheet does, so getting away costs more than passing.", "energies": {"barrier_from_above_eV": {"r²SCAN+rVV10": 0.34, "HSE06+rVV10": 0.28, "rev-vdW-DF2": 0.41, "RPBE": 0.42}, "binding_energy_eV": {"r²SCAN+rVV10": 6.82, "HSE06+rVV10": 6.79, "rev-vdW-DF2": 7.55, "RPBE": 6.59}, "top_over_the_free_atom_eV": {"r²SCAN+rVV10": -6.41, "HSE06+rVV10": -6.16, "rev-vdW-DF2": -7.23, "RPBE": -6.33}, "top_over_the_deepest_minimum_eV": {"r²SCAN+rVV10": 0.41, "HSE06+rVV10": 0.63, "rev-vdW-DF2": 0.32, "RPBE": 0.27}, "deepest_minimum_over_the_solid_metal_eV": {"r²SCAN+rVV10": -0.83}, "top_over_the_solid_metal_eV": {"r²SCAN+rVV10": -0.42}, "deepest_minimum_over_an_adatom_on_the_perfect_sheet_eV": {"r²SCAN+rVV10": -6.01, "HSE06+rVV10": -6.0, "rev-vdW-DF2": -6.58, "RPBE": -6.28}, "top_over_an_adatom_on_the_perfect_sheet_eV": {"r²SCAN+rVV10": -5.6, "HSE06+rVV10": -5.37, "rev-vdW-DF2": -6.25, "RPBE": -6.02}}, "agreement": {"barrier_from_above": "The 4 functionals span 0.14 eV (41% of r²SCAN+rVV10's value), and agree on the sign.", "binding_energy": "The 4 functionals span 0.96 eV (14% of r²SCAN+rVV10's value), and agree on the sign.", "top_over_the_free_atom": "The 4 functionals span 1.07 eV (17% of r²SCAN+rVV10's value), and agree on the sign."}, "rates": {"about": "log₁₀ of the passages a second of an atom at the upper landing, by Arrhenius's law with an assumed, and not calculated, attempt frequency of 10¹³ per second. It leaves out getting away on the far side, and the atom's leaving by easier ways.", "at_100_C": {"r²SCAN+rVV10": 8.4, "HSE06+rVV10": 9.2, "rev-vdW-DF2": 7.5, "RPBE": 7.3, "spread_in_decades": 1.9}, "at_400_C": {"r²SCAN+rVV10": 10.5, "HSE06+rVV10": 10.9, "rev-vdW-DF2": 9.9, "RPBE": 9.9, "spread_in_decades": 1.0}}, "landing_from_above": {"height_A": 0.44, "nearest_neighbours_A": {"S": [2.32], "W": [2.71, 2.71, 3.06, 3.06, 3.23, 3.24]}, "guest_hirshfeld_moment_muB": 0.71, "guest_bader_charge_e": 0.54, "sheet_bonds_opened": ["S–W from 2.53 to 3.81 Å"], "largest_move_of_a_sheet_atom_A": 1.2, "cell_moment_muB": {"r²SCAN+rVV10": 2.0, "HSE06+rVV10": 2.0, "rev-vdW-DF2": 2.0, "RPBE": 2.0}, "highest_filled_and_lowest_empty_level_from_the_upper_vacuum_eV": {"r²SCAN+rVV10": [-5.64, -5.29], "HSE06+rVV10": [-5.9, -5.19]}}, "deepest_minimum": {"height_A": 0.11, "nearest_neighbours_A": {"W": [2.98, 2.98, 2.98, 2.98, 2.98, 2.98]}, "guest_hirshfeld_moment_muB": 2.4, "guest_bader_charge_e": 0.47, "largest_move_of_a_sheet_atom_A": 0.2, "cell_moment_muB": {"r²SCAN+rVV10": 0.0, "HSE06+rVV10": 0.0, "rev-vdW-DF2": 0.0, "RPBE": 0.0}, "highest_filled_and_lowest_empty_level_from_the_upper_vacuum_eV": {"r²SCAN+rVV10": [-5.73, -5.52], "HSE06+rVV10": [-5.96, -5.42]}}, "top_of_the_path": {"height_A": -0.4, "nearest_neighbours_A": {"S": [2.89], "W": [2.89, 2.9, 3.01, 3.01, 3.04, 3.04]}, "guest_hirshfeld_moment_muB": 2.1, "guest_bader_charge_e": 0.49, "sheet_bonds_opened": ["S–W from 2.53 to 3.14 Å"], "largest_move_of_a_sheet_atom_A": 0.63, "cell_moment_muB": {"r²SCAN+rVV10": 0.0, "HSE06+rVV10": 0.0, "rev-vdW-DF2": 0.0, "RPBE": 0.0}, "highest_filled_and_lowest_empty_level_from_the_upper_vacuum_eV": {"r²SCAN+rVV10": [-5.62, -5.34], "HSE06+rVV10": [-5.86, -5.31]}, "energy_of_bending_the_sheet_alone_eV": 1.3}, "path": {"about": "From above to below, in r²SCAN+rVV10, without the finer mesh. Energies count from the landing from above, and the images' include the smearing's entropy.", "steps": [{"minimum_eV": 0.0, "height_A": 0.44, "nearest_neighbours_A": {"S": [2.32], "W": [2.71, 2.71, 3.06, 3.06, 3.23, 3.24]}}, {"hop": "climbed", "top_eV": 0.36, "images_height_A": [0.44, 0.38, -0.14, -0.4, -0.44], "images_eV": [0.0, 0.35, -0.02, 0.36, 0.0], "images_cell_moment_muB": [2.0, 0.0, 0.0, 0.0, 2.0], "its_dips_relaxed": [{"minimum_eV": -0.02, "height_A": 0.11, "nearest_neighbours_A": {"W": [2.98, 2.98, 2.98, 2.98, 2.98, 2.98]}}]}, {"minimum_eV": 0.0, "height_A": -0.44, "nearest_neighbours_A": {"S": [2.32], "W": [2.71, 2.71, 3.06, 3.06, 3.23, 3.24]}}], "crosses_this_far_from_the_axis_A": 0.0, "higher_paths_tops_eV": [0.61]}, "structures": {"about": "Cartesian positions in Å, from r²SCAN+rVV10, of the guest and of 24 of the sheet's atoms about its way.", "cell": [[14.265, 8.236, 0.0], [-14.265, 8.236, 0.0], [0.0, 0.0, 17.0]], "empty": ["W 3.11 -0.20 0.00", "S 4.69 -0.93 1.57", "S 4.69 -0.93 -1.57", "S -2.88 1.66 1.50", "S -2.88 1.66 -1.50", "W -1.35 2.82 0.00", "S -1.54 4.54 1.58", "S -1.54 4.54 -1.58", "W 1.37 2.82 0.00", "S 2.90 1.68 1.51", "S 2.90 1.68 -1.51", "S 1.55 4.55 1.58", "S 1.55 4.55 -1.58", "W -1.76 -2.60 0.00", "S -0.01 -3.35 1.51", "S -0.01 -3.35 -1.51", "W 1.73 -2.59 0.00", "S 3.15 -3.60 1.57", "S 3.15 -3.60 -1.57", "S -3.16 -3.61 1.58", "S -3.16 -3.61 -1.58", "S -4.70 -0.94 1.58", "S -4.70 -0.94 -1.58", "W -3.11 -0.24 0.00"], "landing_from_above": ["Mo -0.26 0.15 0.49", "W 2.93 -0.07 -0.01", "S 4.59 -0.87 1.54", "S 4.60 -0.87 -1.55", "S -1.89 1.09 1.86", "S -2.94 1.70 -1.43", "W -1.30 2.61 0.04", "S -1.56 4.42 1.56", "S -1.53 4.44 -1.56", "W 1.40 2.66 -0.03", "S 2.91 1.72 1.55", "S 2.96 1.73 -1.57", "S 1.54 4.47 1.54", "S 1.54 4.49 -1.58", "W -1.61 -2.54 -0.03", "S -0.03 -3.38 1.55", "S -0.02 -3.43 -1.57", "W 1.53 -2.50 -0.01", "S 3.04 -3.54 1.54", "S 3.05 -3.54 -1.55", "S -3.10 -3.57 1.54", "S -3.12 -3.58 -1.58", "S -4.61 -0.86 1.56", "S -4.62 -0.89 -1.56", "W -2.91 -0.18 0.04"], "deepest_minimum": ["Mo 0.00 0.00 0.11", "W 2.97 -0.10 0.00", "S 4.62 -0.88 1.55", "S 4.63 -0.88 -1.55", "S -2.96 1.71 1.56", "S -2.97 1.71 -1.55", "W -1.40 2.63 0.00", "S -1.55 4.45 1.55", "S -1.55 4.45 -1.55", "W 1.40 2.63 0.00", "S 2.96 1.71 1.56", "S 2.97 1.71 -1.55", "S 1.55 4.45 1.55", "S 1.55 4.45 -1.56", "W -1.57 -2.53 0.00", "S 0.00 -3.42 1.56", "S 0.00 -3.43 -1.55", "W 1.57 -2.53 0.00", "S 3.08 -3.56 1.55", "S 3.08 -3.57 -1.56", "S -3.08 -3.56 1.55", "S -3.08 -3.57 -1.56", "S -4.62 -0.88 1.55", "S -4.63 -0.88 -1.56", "W -2.97 -0.10 0.00"], "top_of_the_path": ["Mo -0.10 0.06 -0.40", "W 2.92 -0.10 -0.03", "S 4.59 -0.88 1.52", "S 4.60 -0.88 -1.57", "S -2.93 1.69 1.57", "S -2.35 1.36 -1.66", "W -1.33 2.63 0.06", "S -1.55 4.49 1.59", "S -1.54 4.43 -1.51", "W 1.39 2.64 0.01", "S 2.95 1.70 1.55", "S 2.92 1.72 -1.57", "S 1.55 4.47 1.57", "S 1.53 4.47 -1.53", "W -1.59 -2.53 0.01", "S 0.00 -3.40 1.55", "S -0.03 -3.39 -1.57", "W 1.55 -2.48 -0.03", "S 3.06 -3.53 1.52", "S 3.06 -3.54 -1.57", "S -3.10 -3.58 1.57", "S -3.10 -3.56 -1.53", "S -4.66 -0.91 1.59", "S -4.61 -0.88 -1.51", "W -2.95 -0.16 0.06"]}, "run_times": ["relaxation with r²SCAN+rVV10 in our DFT code (3 atoms): 5 s on 8 vCPUs (AMD EPYC).", "starting structures, relaxed by the learned potential PET-MAD-S 1.6 (74 atoms): 61 s on 4 vCPUs (AMD EPYC).", "r²SCAN+rVV10 relaxations in our DFT code, with searches for lower electronic states, 26 runs (74 to 75 atoms): 188 to 1,180 s each on 16 vCPUs (AMD EPYC, Intel Xeon, Intel Xeon Platinum 8259CL).", "a search for resting places and paths, by the learned potential PET-MAD-S 1.6 (75 atoms): 198 s on 8 vCPUs (Intel Xeon).", "r²SCAN+rVV10 climbing elastic band in our DFT code, with a search for lower electronic states at its top, 2 runs (75 atoms): 2,101 to 3,126 s each on 16 vCPUs (AMD EPYC).", "single points in our DFT code, with searches for lower electronic states, by r²SCAN+rVV10, rev-vdW-DF2, RPBE, 5 runs (1 to 75 atoms): 29 to 925 s each on 16 vCPUs (AMD EPYC).", "HSE06+rVV10 single point in our DFT code, started from r²SCAN+rVV10's, with searches for lower electronic states, 4 runs (1 to 75 atoms): 16 to 80 s each on one H200.", "HSE06+rVV10 single point in our DFT code, started from r²SCAN+rVV10's, with searches for lower electronic states (75 atoms): 33 s on one H100.", "single points in our DFT code, with searches for lower electronic states, by r²SCAN+rVV10 (74 atoms): 392 s on 16 vCPUs (AMD EPYC).", "r²SCAN+rVV10 relaxation of the solid metal in our DFT code (1 atoms): 9 s on 8 vCPUs (AMD EPYC)."]}